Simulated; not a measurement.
{"formula": "LiTlTcF6", "space_group": "P-31c", "property": "band gap", "method": {"name": "HSE06, without phonons or spin–orbit coupling", "program": "dft", "known_error": "In our one test on a magnet of a 4d or 5d metal HSE06's gap was about 2 eV wider than the measured one, and in 44 magnetic insulators of 3d metals it missed by 0.7 eV on average."}, "notes": ["HSE06's band edges were sought on its k-mesh, at points where the ground state's bands lie at or near their edges, and where its own levels pointed to a narrower gap. So a place that symmetry doesn't fix is usually taken from those bands, and is only rough.", "Excitations within a partly filled d shell can absorb light far below this gap.", "Spin–orbit coupling, which is left out, may change this gap.", "Coordinates of k are in the reciprocal axes of the conventional cell.", "The remaining notes are on the crystal's structure and ground state.", "r²SCAN can choose the wrong magnetic order, or give one to a crystal that really has none."], "caution": "The crystal's structure or ground state is in some doubt; see the notes after the results.", "structure": {"cell": {"a": 5.264, "c": 12.287}, "sites": [["Li", "2c", "1/3", "2/3", 0.25], ["Tl", "2b", 0, 0, 0], ["Tc", "2d", "2/3", "1/3", 0.25], ["F", "12i", 0.014, 0.3747, 0.6616]], "relaxed_in": "r²SCAN", "starting_structure": "a calculated one from the Alexandria database"}, "values": {"band_gap_eV": 4.25, "gap_type": "direct", "valence_top_at": "near k = (0.66, −0.33, 0.09)", "conduction_bottom_at": "near k = (0.66, −0.33, 0.09)", "least_direct_gap_eV": 4.25, "band_gap_with_spin_orbit_eV": null}, "ground_state": {"method": "r²SCAN", "program": "dft", "energy_above_hull_meV_per_atom": 27, "band_gap_eV": 2.79, "band_gap_with_spin_orbit_eV": 2.7, "magnetic_order": "antiferromagnetic", "kind_of_order_is_decided_in_this_method": false}, "notes_on_the_results": {"notes": ["The conduction bands are as low at M, to within 0.01 eV.", "HSE06 with spin–orbit coupling isn't set up here for magnets. The change that the coupling makes in r²SCAN would leave a gap of 4.16 eV, but what it does to this partly filled shell there needn't hold in HSE06.", "The remaining notes are on the crystal's structure and ground state.", "The magnetic order is undecided, since the lowest states are too close to rank with confidence.", "The gap depends on the order: in r²SCAN and on the same k-points, another state, with a net moment of 3.0 μB per formula unit, has a gap that is 0.16 eV narrower."]}, "run_times": {"this_property": ["HSE06 single point with band energies (18 atoms, 32 k-points, bands at 2 k-points, spin-polarised): 2.6 min on 16 vCPUs (AMD EPYC)."]}}